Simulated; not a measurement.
{"formula": "BaYCuCoO5", "space_group": "P4mm", "property": "quasiparticle band gap", "method": {"name": "G₀W₀ from r²SCAN, without phonons or spin–orbit coupling", "program": "VASP 6.6.1", "known_error": "In our tests on 16 magnetic insulators of 3d metals, G₀W₀ from r²SCAN missed the measured gap, mostly an optical one, by 0.35 eV on average and by 1.1 at worst, and was usually too narrow, but in one more, which r²SCAN leaves nearly without a gap, it was 2.3 eV too narrow."}, "notes": ["The remaining notes are on the crystal's structure and ground state.", "r²SCAN binds monovalent Cu in oxides too weakly against divalent Cu and the metal, by about 0.1 eV for each Cu atom in our test against measurement. So it makes Cu₂O unstable against CuO and Cu, though the real one is stable.", "r²SCAN+U can choose the wrong magnetic order, or give one to a crystal that really has none."], "caution": "The crystal's structure or ground state is in some doubt; see the notes after the results.", "values": {"band_gap_eV": null}, "structure": {"cell": {"a": 3.866, "c": 7.622}, "sites": [["Ba", "1a", 0, 0, 0], ["Y", "1a", 0, 0, 0.4782], ["Cu", "1b", 0.5, 0.5, 0.2634], ["Co", "1b", 0.5, 0.5, 0.7228], ["O", "1b", 0.5, 0.5, 0.9567], ["O", "2c", 0.5, 0, 0.2835], ["O", "2c", 0.5, 0, 0.6543]], "relaxed_in": "r²SCAN+U (U = 2.3 eV on Co)", "starting_structure": "a calculated one from the Alexandria database"}, "ground_state": {"method": "r²SCAN+U", "program": "our DFT code", "energy_above_hull_meV_per_atom": 1, "band_gap_eV": 0.43, "magnetic_order": "antiferromagnetic"}, "notes_on_the_results": {"notes": ["G₀W₀ gives no result, since VASP's run in r²SCAN ended with no gap, and so would screen the crystal as a metal.", "The remaining notes are on the crystal's structure and ground state.", "One compound that might be among its lowest competing phases, Cu₅Co₁₉O₃₂ (structure by analogy, space group R3m, with 56 atoms in its primitive cell), went uncalculated, so the energy above the hull may be too low.", "The crystal has moments on Cu, which has no U, and in our tests on such compounds the gap in r²SCAN+U was typically a third of HSE06's."]}, "run_times": {"this_property": ["VASP, ground state for G₀W₀, unfinished (18 atoms, 16 k-points): 4.8 min on 32 vCPUs (Intel Xeon)."]}}